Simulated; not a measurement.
{"formula": "C17H13ClCuN2O6", "space_group": "P-1", "property": "electric field gradients and quadrupole couplings", "method": {"name": "r²SCAN+rVV10", "program": "dft", "known_error": "In our tests on 74 crystals, none a known magnet or with a U, 83 quadrupole couplings lay typically 10% from the measured ones, but small ones can be far off, and in four salts with nearly degenerate d orbitals Fe's Mössbauer splittings were mostly 1.6 to 3 times too large."}, "notes": ["The gradients are for atoms at rest. Vzz is the tensor's principal value of largest size. A coupling is the size of eQVzz/h, for the isotope's tabulated quadrupole moment Q (Stone, IAEA, INDC(NDS)-0833, 2021). A site's number counts its element's sites in the structure's order.", "The gradients are those of the magnetic state, whose order, uneven filling of the orbitals or slight distortion can give a site a gradient or an asymmetry that the structure's symmetry forbids. Where it makes a site's atoms differ, the largest is given. An NQR line leaves out the hyperfine field of that order, which would split it.", "Our tests had no ²H, and no ¹⁴N in a molecule. Where water or a CH₃, NH₃ or NH₄ group turns, a measured coupling is an average, and can be far smaller.", "The remaining notes are on the crystal's structure and ground state.", "Without a U, the gap in r²SCAN+rVV10 of a compound with moments on an open d shell can be several times too narrow.", "r²SCAN+rVV10 can choose the wrong magnetic order, or give one to a crystal that really has none."], "caution": "Some of these results are doubtful; see the notes after them.", "values": {"sites": {"N1": {"Vzz_1e21_V_per_m2": -5.56, "asymmetry": 0.03, "isotope": "14N", "quadrupole_coupling_size_MHz": 2.75, "highest_NQR_line_MHz": 2.08}, "N2": {"Vzz_1e21_V_per_m2": -5.57, "asymmetry": 0.03, "isotope": "14N", "quadrupole_coupling_size_MHz": 2.75, "highest_NQR_line_MHz": 2.08}, "H1": {"Vzz_1e21_V_per_m2": 2.79, "asymmetry": 0.07, "isotope": "2H", "quadrupole_coupling_size_MHz": 0.193, "highest_NQR_line_MHz": 0.148}, "H2": {"Vzz_1e21_V_per_m2": 2.45, "asymmetry": 0.06, "isotope": "2H", "quadrupole_coupling_size_MHz": 0.169, "highest_NQR_line_MHz": 0.129}, "H3": {"Vzz_1e21_V_per_m2": 2.75, "asymmetry": 0.07, "isotope": "2H", "quadrupole_coupling_size_MHz": 0.19, "highest_NQR_line_MHz": 0.146}, "H4": {"Vzz_1e21_V_per_m2": 2.78, "asymmetry": 0.06, "isotope": "2H", "quadrupole_coupling_size_MHz": 0.192, "highest_NQR_line_MHz": 0.147}, "H5": {"Vzz_1e21_V_per_m2": 2.84, "asymmetry": 0.04, "isotope": "2H", "quadrupole_coupling_size_MHz": 0.196, "highest_NQR_line_MHz": 0.149}, "H6": {"Vzz_1e21_V_per_m2": 2.78, "asymmetry": 0.05, "isotope": "2H", "quadrupole_coupling_size_MHz": 0.192, "highest_NQR_line_MHz": 0.146}, "H7": {"Vzz_1e21_V_per_m2": 2.78, "asymmetry": 0.06, "isotope": "2H", "quadrupole_coupling_size_MHz": 0.192, "highest_NQR_line_MHz": 0.147}, "H8": {"Vzz_1e21_V_per_m2": 2.9, "asymmetry": 0.06, "isotope": "2H", "quadrupole_coupling_size_MHz": 0.201, "highest_NQR_line_MHz": 0.154}, "H9": {"Vzz_1e21_V_per_m2": 2.88, "asymmetry": 0.05, "isotope": "2H", "quadrupole_coupling_size_MHz": 0.199, "highest_NQR_line_MHz": 0.152}, "H10": {"Vzz_1e21_V_per_m2": 2.84, "asymmetry": 0.01, "isotope": "2H", "quadrupole_coupling_size_MHz": 0.196, "highest_NQR_line_MHz": 0.148}, "H11": {"Vzz_1e21_V_per_m2": 2.93, "asymmetry": 0.07, "isotope": "2H", "quadrupole_coupling_size_MHz": 0.202, "highest_NQR_line_MHz": 0.155}, "H12": {"Vzz_1e21_V_per_m2": 2.82, "asymmetry": 0.05, "isotope": "2H", "quadrupole_coupling_size_MHz": 0.195, "highest_NQR_line_MHz": 0.148}, "H13": {"Vzz_1e21_V_per_m2": 2.87, "asymmetry": 0.03, "isotope": "2H", "quadrupole_coupling_size_MHz": 0.198, "highest_NQR_line_MHz": 0.15}, "Cu": {"Vzz_1e21_V_per_m2": -7.55, "asymmetry": 0.26, "Vzz_axis": "at 88° to its shortest bond (to O)", "isotope": "63Cu", "quadrupole_coupling_size_MHz": 40.2, "highest_NQR_line_MHz": 20.3}, "C1": {"Vzz_1e21_V_per_m2": 4.86, "asymmetry": 0.54}, "C2": {"Vzz_1e21_V_per_m2": -2.3, "asymmetry": 0.97}, "C3": {"Vzz_1e21_V_per_m2": 3.07, "asymmetry": 0.2}, "C4": {"Vzz_1e21_V_per_m2": -2.4, "asymmetry": 0.99}, "C5": {"Vzz_1e21_V_per_m2": 1.3, "asymmetry": 0.58}, "C6": {"Vzz_1e21_V_per_m2": 3.68, "asymmetry": 0.26}, "C7": {"Vzz_1e21_V_per_m2": 3.19, "asymmetry": 0.22}, "C8": {"Vzz_1e21_V_per_m2": -3.12, "asymmetry": 0.94}, "C9": {"Vzz_1e21_V_per_m2": 4.22, "asymmetry": 0.06}, "C10": {"Vzz_1e21_V_per_m2": 3.11, "asymmetry": 0.89}, "C11": {"Vzz_1e21_V_per_m2": 3.27, "asymmetry": 0.89}, "C12": {"Vzz_1e21_V_per_m2": 3.25, "asymmetry": 0.09}, "C13": {"Vzz_1e21_V_per_m2": 2.37, "asymmetry": 0.18}, "C14": {"Vzz_1e21_V_per_m2": 4.32, "asymmetry": 0.08}, "C15": {"Vzz_1e21_V_per_m2": 1.86, "asymmetry": 0.48}, "C16": {"Vzz_1e21_V_per_m2": 3.18, "asymmetry": 0.09}, "C17": {"Vzz_1e21_V_per_m2": 3.84, "asymmetry": 0.1}, "O1": {"Vzz_1e21_V_per_m2": -12.2, "asymmetry": 0.4, "isotope": "17O", "quadrupole_coupling_size_MHz": 7.56, "highest_NQR_line_MHz": 2.2}, "O2": {"Vzz_1e21_V_per_m2": 19.6, "asymmetry": 0.02, "isotope": "17O", "quadrupole_coupling_size_MHz": 12.2, "highest_NQR_line_MHz": 3.65}, "O3": {"Vzz_1e21_V_per_m2": 11.9, "asymmetry": 0.68, "isotope": "17O", "quadrupole_coupling_size_MHz": 7.35, "highest_NQR_line_MHz": 2.05}, "O4": {"Vzz_1e21_V_per_m2": 19.8, "asymmetry": 0.04, "isotope": "17O", "quadrupole_coupling_size_MHz": 12.2, "highest_NQR_line_MHz": 3.67}, "O5": {"Vzz_1e21_V_per_m2": 19.5, "asymmetry": 0.01, "isotope": "17O", "quadrupole_coupling_size_MHz": 12.1, "highest_NQR_line_MHz": 3.62}, "O6": {"Vzz_1e21_V_per_m2": 19.4, "asymmetry": 0.0, "isotope": "17O", "quadrupole_coupling_size_MHz": 12.0, "highest_NQR_line_MHz": 3.6}, "Cl": {"Vzz_1e21_V_per_m2": 0.61, "asymmetry": 0.89, "isotope": "35Cl", "quadrupole_coupling_size_MHz": 1.21, "highest_NQR_line_MHz": 0.682}}}, "structure": {"cell": {"a": 8.18, "b": 9.225, "c": 11.754, "alpha": 79.18, "beta": 68.53, "gamma": 81.22}, "sites": [["N", "2i", 0.124, 0.0615, 0.2595], ["N", "2i", 0.1402, 0.086, 0.7051], ["H", "2i", 0.0111, 0.2696, 0.0273], ["H", "2i", 0.105, 0.4507, 0.3731], ["H", "2i", 0.0905, 0.4547, 0.7214], ["H", "2i", 0.1769, 0.8689, 0.9603], ["H", "2i", 0.2722, 0.3952, 0.0082], ["H", "2i", 0.2896, 0.2554, 0.6004], ["H", "2i", 0.328, 0.082, 0.315], ["H", "2i", 0.3629, 0.4613, 0.7685], ["H", "2i", 0.4395, 0.2959, 0.1477], ["H", "2i", 0.418, 0.0272, 0.9149], ["H", "2i", 0.4495, 0.8823, 0.537], ["H", "2i", 0.4841, 0.22, 0.7274], ["H", "2i", 0.4571, 0.3273, 0.3286], ["Cu", "2i", 0.0209, 0.8957, 0.3885], ["C", "2i", 0.0338, 0.3532, 0.4241], ["C", "2i", 0.037, 0.1092, 0.1798], ["C", "2i", 0.0852, 0.2307, 0.0887], ["C", "2i", 0.1081, 0.9777, 0.8029], ["C", "2i", 0.1221, 0.6603, 0.5978], ["C", "2i", 0.1735, 0.5454, 0.6795], ["C", "2i", 0.2055, 0.9545, 0.8809], ["C", "2i", 0.2222, 0.7864, 0.5448], ["C", "2i", 0.2301, 0.3003, 0.0778], ["C", "2i", 0.2646, 0.127, 0.2479], ["C", "2i", 0.2708, 0.1708, 0.6802], ["C", "2i", 0.3235, 0.2458, 0.1568], ["C", "2i", 0.3224, 0.549, 0.7065], ["C", "2i", 0.3408, 0.043, 0.8552], ["C", "2i", 0.3735, 0.7872, 0.576], ["C", "2i", 0.3763, 0.1516, 0.7523], ["C", "2i", 0.4231, 0.6707, 0.6525], ["O", "2i", 0.0993, 0.2663, 0.4951], ["O", "2i", 0.1366, 0.6718, 0.1194], ["O", "2i", 0.179, 0.8995, 0.4737], ["O", "2i", 0.2173, 0.6875, 0.2909], ["O", "2i", 0.3525, 0.8294, 0.0969], ["O", "2i", 0.4176, 0.5688, 0.1256], ["Cl", "2i", 0.282, 0.6892, 0.1571]], "relaxed_in": "r²SCAN+rVV10", "starting_structure": "a measured one from the Crystallography Open Database"}, "ground_state": {"method": "r²SCAN+rVV10", "program": "dft", "energy_above_hull_meV_per_atom": 442, "magnetic_order": "ferromagnetic", "kind_of_order_is_decided_in_this_method": false}, "notes_on_the_results": {"notes": ["By Löwdin's projections, Cu's d orbitals hold 9.31 electrons, and dxy + dx²−y² − (dxz + dyz)/2 − dz² is −0.55, with z along the axis of Vzz. These counts move charge from anions to cations, so they compare only between sites with like neighbours, and to about 0.03 electron. A positive imbalance makes Vzz more positive, but uneven p orbitals, which aren't counted, often outweigh it.", "Where the asymmetry is near 1, Vzz's sign and axis say little.", "The remaining notes are on the crystal's structure and ground state.", "Its volume ends 7% smaller than in the measured structure from which it began. The calculation leaves out thermal and zero-point expansion.", "The magnetic order is undecided, since the lowest states are too close to rank with confidence."]}, "run_times": {"this_property": ["r²SCAN+rVV10 single point with electric field gradients (80 atoms, 60 k-points, spin-polarised): 3.5 min on 16 vCPUs (Intel Xeon).", "r²SCAN+rVV10 single point (80 atoms, 60 k-points, spin-polarised): 5.3 min on 16 vCPUs (Intel Xeon).", "Together these used 2.4 vCPU-hours."]}}